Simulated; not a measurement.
{"formula": "Sr5Mg4Ga4", "space_group": "I4/m", "property": "relaxed structure and formation energy", "method": {"name": "r²SCAN", "program": "dft", "known_error": "On alloys and other crystals with few anions or none in our tests, it missed measured formation enthalpies by 0.05 eV per atom and volumes by 1.5% on average. Its competing phases and elements may have used any of our builds. Put on one zero, their energies agreed within 0.13 meV per atom in nine of ten, but about one magnetic run in fifty ended in another state."}, "notes": ["A learned potential took the relaxation's first steps, and DFT finished it. No distortion of lower symmetry was looked for, except any that an order of spins or orbitals brings, so the crystal may be unstable against one.", "The hull is built from a list of measured and predicted phases of these elements, in the same method. Most of those were relaxed by a learned potential and then loosely by DFT, which in a few left the potential's cell as it was.", "The states at the Fermi level are averaged over about 0.1 eV.", "A label such as Sr1 counts that element's sites, in the structure's order.", "The formation energy is relative to fcc Sr (ferromagnetic in r²SCAN, unlike the real metal; the moments lower that metal by about 8 meV per Sr atom), hcp Mg and α-Ga.", "Our list of phases has no other structure of this formula, so none was compared."], "caution": "Some of these results are doubtful; see the notes after them.", "structure": {"cell": {"a": 12.656, "c": 4.71}, "sites": [["Sr", "2a", 0, 0, 0], ["Sr", "8h", 0.2937, 0.3645, 0], ["Mg", "8h", 0.1053, 0.5718, 0], ["Ga", "8h", 0.0501, 0.2659, 0]], "relaxed_in": "r²SCAN", "before_relaxation": {"source": "a calculated one from the Alexandria database", "space_group": "I4/m", "cell": {"a": 12.76, "c": 4.694}, "sites": [["Sr", "2a", 0, 0, 0], ["Sr", "8h", 0.2934, 0.3645, 0], ["Mg", "8h", 0.1048, 0.5729, 0], ["Ga", "8h", 0.0506, 0.2632, 0]]}}, "values": {"formation_energy_eV_per_atom": -0.316, "energy_above_hull_meV_per_atom": 43, "cohesive_energy_eV_per_atom": 2.41, "band_gap_eV": 0.0, "states_at_fermi_level_per_eV_per_atom": 0.67, "unenhanced_sommerfeld_coefficient_mJ_per_K2_per_mol_of_atoms": 1.58, "density_g_per_cm3": 3.58, "volume_Å3_per_atom": 29.02, "magnetic_order": "ferromagnetic", "kind_of_order_is_decided_in_this_method": false, "net_moment_μB_per_formula_unit": 0.4, "dimensions_of_bonding": 3, "is_polar": false, "nearest_neighbours_Å": {"Mg–Ga": 2.84, "Sr–Ga": 3.33}, "neighbours": {"Sr1": "4 Ga at 3.42 Å and 8 Sr at 3.91 Å [distorted cuboctahedron]", "Sr2": "5 Ga (1 at 3.33, 2 at 3.41 and 2 at 3.49 Å), 4 Mg (1 at 3.55, 2 at 3.69 and 1 at 3.70 Å) and 4 Sr (2 at 3.89 and 2 at 3.91 Å)", "Mg": "3 Ga (1 at 2.84 and 2 at 2.88 Å), 5 Mg (1 at 3.23 and 4 at 3.28 Å) and 4 Sr (1 at 3.55, 2 at 3.69 and 1 at 3.70 Å)", "Ga": "3 Mg (1 at 2.84 and 2 at 2.88 Å) and 6 Sr at 3.33 to 3.49 Å"}, "lowest_mixture_of_other_formulas": [{"formula": "SrMgGa", "space_group": "P4/nmm", "share_of_atoms": 0.564, "formation_energy_eV_per_atom": -0.382, "structure_is_from": "Alexandria"}, {"formula": "Sr8Ga7", "space_group": "P2_13", "share_of_atoms": 0.256, "formation_energy_eV_per_atom": -0.481, "structure_is_from": "the Materials Project"}, {"formula": "SrMg2", "space_group": "P6_3/mmc", "share_of_atoms": 0.179, "formation_energy_eV_per_atom": -0.111, "structure_is_from": "the Materials Project"}], "energy_above_that_mixture_meV_per_atom": 43}, "notes_on_the_results": {"notes": ["The relaxed crystal is itself among the listed phases, one from Alexandria.", "The magnetic order is undecided, since no order with opposed spins was tried. DFT often gives a metal weak moments that the real one lacks, so this one's may not be real."]}, "run_times": {"relaxation_and_ground_state": ["The learned potential PET-MAD, first guess at the structure, which DFT may not use (13 atoms): 19 s on 4 vCPUs (AMD EPYC).", "r²SCAN single point, 4 runs (13 atoms): from 10 s (81 k-points, light settings) to 21 s (81 k-points, spin-polarised, light settings) on 4 vCPUs (AMD EPYC), summing to 67 s.", "r²SCAN single point, 2 runs (13 atoms, 324 k-points): 12 s and 30 s (spin-polarised) on 16 vCPUs (AMD EPYC).", "r²SCAN relaxation, 2 runs (13 atoms, 135 k-points, 4 steps): 7 s and 31 s (spin-polarised) on 16 vCPUs (AMD EPYC).", "r²SCAN single point with band energies (13 atoms, 324 k-points, bands at 101 k-points, spin-polarised): 26 s on 16 vCPUs (AMD EPYC).", "Together these used 34 vCPU-minutes."]}}